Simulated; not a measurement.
{"formula": "Na2YBiS4", "space_group": "P2/m", "property": "relaxed structure and formation energy", "method": {"name": "r²SCAN", "program": "dft", "known_error": "On compounds other than oxides and halides in our tests, it missed measured formation enthalpies by 0.06 eV per atom and volumes by 1.6% on average. Its competing phases and elements may have used any of our builds. Put on one zero, their energies agreed within 0.13 meV per atom in nine of ten, but about one magnetic run in fifty ended in another state."}, "notes": ["A learned potential took the relaxation's first steps, and DFT finished it. No distortion of lower symmetry was looked for, except any that an order of spins or orbitals brings, so the crystal may be unstable against one.", "The values with spin–orbit coupling rest on a further run, with no atom moved. All the others leave it out. In our tests on four compounds of Pb, formation energies lay 0.12 eV per atom below measured enthalpies on average without the coupling, and 0.03 below with it.", "The hull is built from a list of measured and predicted phases of these elements, in the same method. Most of those were relaxed by a learned potential and then loosely by DFT, which in a few left the potential's cell as it was.", "In our tests the cohesive energies of 22 transition metals missed by 0.4 eV per atom on average, and a compound carries its elements' errors in proportion.", "Without spin–orbit coupling, which lowers free atoms of Tl, Pb, Bi and Po, the cohesive energy is too high.", "A label such as Na1 counts that element's sites, in the structure's order.", "Our list of phases has no other structure of this formula, so none was compared.", "Without spin–orbit coupling, the gap in r²SCAN of a compound of Pb, Bi or Po can be far wider than the real one, as it is in PbTe and Bi₂Te₃.", "With spin–orbit coupling a gap in r²SCAN is usually too narrow, so it needn't be nearer the real one than the gap without."], "structure": {"cell": {"a": 6.982, "b": 4.008, "c": 7.053, "beta": 109.15}, "sites": [["Na", "1a", 0, 0, 0], ["Na", "1e", 0.5, 0.5, 0], ["Y", "1f", 0, 0.5, 0.5], ["Bi", "1g", 0.5, 0, 0.5], ["S", "2m", 0.2375, 0, 0.7299], ["S", "2n", 0.2476, 0.5, 0.2646]], "relaxed_in": "r²SCAN", "before_relaxation": {"source": "a calculated one from the Alexandria database", "space_group": "P2/m", "cell": {"a": 7.011, "b": 4.028, "c": 7.117, "beta": 109.04}, "sites": [["Na", "1a", 0, 0, 0], ["Na", "1e", 0.5, 0.5, 0], ["Y", "1f", 0, 0.5, 0.5], ["Bi", "1g", 0.5, 0, 0.5], ["S", "2m", 0.2365, 0, 0.7283], ["S", "2n", 0.2479, 0.5, 0.2659]]}}, "values": {"formation_energy_eV_per_atom": -1.512, "energy_above_hull_meV_per_atom": 1, "cohesive_energy_eV_per_atom": 4.06, "band_gap_eV": 2.42, "gap_is_direct": false, "least_direct_gap_eV": 2.58, "density_g_per_cm3": 4.2, "volume_Å3_per_atom": 23.31, "magnetic_order": "none", "formation_energy_with_spin_orbit_eV_per_atom": -1.465, "band_gap_with_spin_orbit_eV": 1.92, "least_direct_gap_with_spin_orbit_eV": 2.04, "dimensions_of_bonding": 3, "is_polar": false, "nearest_neighbours_Å": {"Y–S": 2.76, "Bi–S": 2.82, "Na–S": 2.89}, "neighbours": {"Na1": "6 S (4 at 2.89 and 2 at 2.91 Å) [NaS₆ octahedron, angles 86 to 94°]", "Na2": "6 S (4 at 2.95 and 2 at 2.96 Å) [NaS₆ octahedron, angles 86 to 94°]", "Y": "6 S at 2.76 Å [YS₆ octahedron, angles 87 to 93°]", "Bi": "6 S at 2.82 Å [BiS₆ octahedron, angles 87 to 93°]", "S1": "2 Y at 2.76 Å, 1 Bi at 2.82 Å and 3 Na (1 at 2.91 and 2 at 2.95 Å)", "S2": "1 Y at 2.76 Å, 2 Bi at 2.82 Å and 3 Na (2 at 2.89 and 1 at 2.96 Å)"}, "lowest_mixture_of_other_formulas": [{"formula": "NaBiS2", "space_group": "R-3m", "share_of_atoms": 0.5, "formation_energy_eV_per_atom": -0.878, "structure_is_from": "the Materials Project"}, {"formula": "NaYS2", "space_group": "R-3m", "share_of_atoms": 0.5, "formation_energy_eV_per_atom": -2.146, "structure_is_from": "the Materials Project"}], "energy_above_that_mixture_meV_per_atom": 1}, "notes_on_the_results": {"notes": ["Through its 6 S, Na1 shares edges with 6 Na, 4 Y and 2 Bi, and corners with 6 Bi. Through its 6 S, Na2 shares edges with 6 Na, 2 Y and 4 Bi, and corners with 6 Y. Through its 6 S, Y shares edges with 6 Na, 2 Y and 4 Bi, and corners with 6 Na. Through its 6 S, Bi shares edges with 6 Na, 4 Y and 2 Bi, and corners with 6 Na.", "The formation energy is relative to bcc Na, hcp Y (ferromagnetic in r²SCAN, unlike the real metal; the moments lower that metal by about 40 meV per Y atom), rhombohedral Bi and orthorhombic S₈.", "No moments survive from a start with parallel spins.", "The band gap is indirect, from the zone-boundary point k = (0, 0.5, 0) to the zone-boundary point k = (0, 0, 0.5). The least direct gap lies at the zone-boundary point k = (0.5, 0, 0). Here k is in the reciprocal axes of the conventional cell."]}, "run_times": {"relaxation_and_ground_state": ["The learned potential PET-MAD, first guess at the structure, which DFT may not use (8 atoms): 11 s on 4 vCPUs (Intel Xeon).", "r²SCAN single point, 3 runs (8 atoms): from 5 s (32 k-points) to 20 s (224 k-points) on 4 vCPUs (Intel Xeon), summing to 44 s.", "r²SCAN relaxation (8 atoms, 54 k-points, 4 steps): 11 s on 4 vCPUs (Intel Xeon).", "r²SCAN single point with band energies, 2 runs (8 atoms, 54 k-points): 7 s (bands at 115 k-points) and 8 s (bands at 27 k-points) on 4 vCPUs.", "r²SCAN+SOC single point with band energies, 2 runs (8 atoms, 32 k-points): 4 s (bands at 13 k-points) and 4 s (with a search for the band edges over many further k-points) on 16 vCPUs (AMD EPYC).", "Together these used 7.5 vCPU-minutes."]}}